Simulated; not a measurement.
{"series": "H on N's site in different crystals, at a charge of −2, as a scatterer of heat", "what_changes": "the host, in order of its own conductivity", "about": "These values are gathered from the members' own records, and the series may have further members that aren't given here. A pair of members is compared in the methods that have both. The methods disagree on it if two put it in opposite orders, each by more than any stated margin, and it's otherwise too close to tell if one is within that margin. Signs are counted likewise. A percentage is null where the mean size is within the margin. Agreement between methods doesn't show that they're right.", "quantities": [{"quantity": "the thermal resistivity that 1e20 defects per cm³ add at 300 K, in m K/kW", "methods_and_checks": ["Each value is from VASP's force constants in that method, our T-matrix for one defect, and phono3py's Boltzmann equation, with our own sum over the three lowest branches. HSE06 and PBEsol take part of their force constants from r²SCAN, so the three aren't independent. Scattering by free carriers is left out, and for dopants that give them the measured added resistivity is typically four times r²SCAN's. For other impurities r²SCAN's is typically off by a factor of 1.6, either way. Both missed our pass mark of 1.5. Defects nearly always lower the conductivity, so the tally of signs says little here."], "members": [{"member": "β-Si3N4", "note": "It's rough in HSE06 and PBEsol, for a reason that its own record gives. It's at 2c (0.3333, 0.6667, 0.25). In r²SCAN the guest has moved 1.2 Å off the site of the N that it replaces, so it isn't a plain substitution, and is more like an interstitial beside a vacancy. Our conductivity of pure β-Si3N4 is 1.5 to 2 times the measured one.", "r²SCAN": 5.08, "HSE06": 5.37, "PBEsol": 6.36}, {"member": "AlN", "note": "In r²SCAN the guest has moved 1.3 Å off the site of the N that it replaces, so it isn't a plain substitution, and is more like an interstitial beside a vacancy.", "r²SCAN": 4.29}, {"member": "cubic BN", "note": "It's rough in PBEsol, for a reason that its own record gives. In r²SCAN the guest has moved 1.9 Å off the site of the N that it replaces, so it isn't a plain substitution, and is more like an interstitial beside a vacancy.", "r²SCAN": 1.69, "HSE06": 1.58, "PBEsol": 1.74}], "agreement": {"all methods": {"on_each_member's_sign": {"agree": 2, "disagree": 0}, "on_each_pair's_order": {"agree": 1, "disagree": 0}}, "HSE06 against r²SCAN": {"on_each_member's_sign": {"agree": 2, "disagree": 0}, "on_each_pair's_order": {"agree": 1, "disagree": 0}, "mean_difference": 0.09, "mean_absolute_difference_as_percent_of_the_mean_size": 5.9, "mean_absolute_difference_in_changes_between_members_as_percent_of_their_mean_size": 11.8}, "PBEsol against r²SCAN": {"on_each_member's_sign": {"agree": 2, "disagree": 0}, "on_each_pair's_order": {"agree": 1, "disagree": 0}, "mean_difference": 0.665, "mean_absolute_difference_as_percent_of_the_mean_size": 19.6, "mean_absolute_difference_in_changes_between_members_as_percent_of_their_mean_size": 36.3}}}, {"quantity": "the fall in the conductivity, as a mean over directions, at 300 K with 1e20 defects per cm³, in per cent", "methods_and_checks": ["Each value is from VASP's force constants in that method, our T-matrix for one defect, and phono3py's Boltzmann equation, with our own sum over the three lowest branches. HSE06 and PBEsol take part of their force constants from r²SCAN, so the three aren't independent. Scattering by free carriers is left out, and for dopants that give them the measured added resistivity is typically four times r²SCAN's. For other impurities r²SCAN's is typically off by a factor of 1.6, either way. Both missed our pass mark of 1.5. Defects nearly always lower the conductivity, so the tally of signs says little here."], "members": [{"member": "β-Si3N4", "note": "It's rough in HSE06 and PBEsol, for a reason that its own record gives. It's at 2c (0.3333, 0.6667, 0.25). In r²SCAN the guest has moved 1.2 Å off the site of the N that it replaces, so it isn't a plain substitution, and is more like an interstitial beside a vacancy. Our conductivity of pure β-Si3N4 is 1.5 to 2 times the measured one.", "r²SCAN": 51.4, "HSE06": 52.7, "PBEsol": 51.2}, {"member": "AlN", "note": "In r²SCAN the guest has moved 1.3 Å off the site of the N that it replaces, so it isn't a plain substitution, and is more like an interstitial beside a vacancy.", "r²SCAN": 59.2}, {"member": "cubic BN", "note": "It's rough in PBEsol, for a reason that its own record gives. In r²SCAN the guest has moved 1.9 Å off the site of the N that it replaces, so it isn't a plain substitution, and is more like an interstitial beside a vacancy.", "r²SCAN": 57.1, "HSE06": 58.1, "PBEsol": 59.5}], "agreement": {"margin": 1.0, "all methods": {"on_each_member's_sign": {"agree": 2, "disagree": 0}, "on_each_pair's_order": {"agree": 1, "disagree": 0}}, "HSE06 against r²SCAN": {"on_each_member's_sign": {"agree": 2, "disagree": 0}, "on_each_pair's_order": {"agree": 1, "disagree": 0}, "mean_difference": 1.15, "mean_absolute_difference_as_percent_of_the_mean_size": 2.1, "mean_absolute_difference_in_changes_between_members_as_percent_of_their_mean_size": 5.3}, "PBEsol against r²SCAN": {"on_each_member's_sign": {"agree": 2, "disagree": 0}, "on_each_pair's_order": {"agree": 1, "disagree": 0}, "mean_difference": 1.1, "mean_absolute_difference_as_percent_of_the_mean_size": 2.4, "mean_absolute_difference_in_changes_between_members_as_percent_of_their_mean_size": 45.6}}}, {"quantity": "the guest's mean stiffness against being moved alone, as a change in per cent from that of the atom that it replaces", "methods_and_checks": ["Each value is from VASP's force constants in that method, our T-matrix for one defect, and phono3py's Boltzmann equation, with our own sum over the three lowest branches. HSE06 and PBEsol take part of their force constants from r²SCAN, so the three aren't independent. Scattering by free carriers is left out, and for dopants that give them the measured added resistivity is typically four times r²SCAN's. For other impurities r²SCAN's is typically off by a factor of 1.6, either way. Both missed our pass mark of 1.5."], "members": [{"member": "β-Si3N4", "note": "It's rough in HSE06 and PBEsol, for a reason that its own record gives. It's at 2c (0.3333, 0.6667, 0.25). In r²SCAN the guest has moved 1.2 Å off the site of the N that it replaces, so it isn't a plain substitution, and is more like an interstitial beside a vacancy. Our conductivity of pure β-Si3N4 is 1.5 to 2 times the measured one.", "r²SCAN": -76.0, "HSE06": -77.0, "PBEsol": -77.0}, {"member": "AlN", "note": "In r²SCAN the guest has moved 1.3 Å off the site of the N that it replaces, so it isn't a plain substitution, and is more like an interstitial beside a vacancy.", "r²SCAN": -74.0}, {"member": "cubic BN", "note": "It's rough in PBEsol, for a reason that its own record gives. In r²SCAN the guest has moved 1.9 Å off the site of the N that it replaces, so it isn't a plain substitution, and is more like an interstitial beside a vacancy.", "r²SCAN": -64.0, "HSE06": -65.0, "PBEsol": -68.0}], "agreement": {"margin": 2.0, "all methods": {"on_each_member's_sign": {"agree": 2, "disagree": 0}, "on_each_pair's_order": {"agree": 1, "disagree": 0}}, "HSE06 against r²SCAN": {"on_each_member's_sign": {"agree": 2, "disagree": 0}, "on_each_pair's_order": {"agree": 1, "disagree": 0}, "mean_difference": -1.0, "mean_absolute_difference_as_percent_of_the_mean_size": 1.4, "mean_absolute_difference_in_changes_between_members_as_percent_of_their_mean_size": 0.0}, "PBEsol against r²SCAN": {"on_each_member's_sign": {"agree": 2, "disagree": 0}, "on_each_pair's_order": {"agree": 1, "disagree": 0}, "mean_difference": -2.5, "mean_absolute_difference_as_percent_of_the_mean_size": 3.6, "mean_absolute_difference_in_changes_between_members_as_percent_of_their_mean_size": 25.0}}}]}